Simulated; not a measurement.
{"formula": "Fe3Pt", "space_group": "Cmcm", "property": "plasma frequency and Fermi velocity", "method": {"name": "r²SCAN", "program": "The DFT code and BoltzTraP2 26.3.1", "known_error": "In our tests on 28 metals, its plasma frequencies missed the measured ones by 13% in the median and were mostly too high, most of all in the magnets Fe and FeSn, at 1.7 and 2.6 times the measured."}, "notes": ["BoltzTraP2 interpolated the bands from 832 irreducible k-points. The sums over the Fermi surface are at 300 K, without spin–orbit coupling. The plasma frequency is Drude's, unscreened. All electrons are taken to have one mean free path λ, which isn't calculated. Correlations that make electrons heavier are left out.", "These are the figures of the magnetic order that is given, and can change much with that order.", "The remaining notes are on the crystal's structure and ground state.", "r²SCAN puts the magnetic metals Cr, Fe and Co too low in energy beside many of their compounds, so one that has been made can seem unstable, most of all where that element is among its competing phases.", "r²SCAN can give a metal moments that are too large, or that the real one lacks, and can choose the wrong order."], "caution": "The crystal's structure or ground state is in some doubt; see the notes after the results.", "structure": {"cell": {"a": 8.234, "b": 6.097, "c": 4.149}, "sites": [["Fe", "4c", 0, 0.1158, 0.25], ["Fe", "8g", 0.2436, 0.3813, 0.25], ["Pt", "4c", 0, 0.651, 0.25]], "relaxed_in": "r²SCAN", "starting_structure": "a calculated one from the Alexandria database"}, "values": {"plasma_frequency_eV": 5.68, "rms_fermi_velocity_1e5_m_per_s": 5.15, "resistivity_times_mean_free_path_1e-16_ohm_m2": 10.4, "lowest_plasma_frequency_eV": 5.54, "highest_plasma_frequency_eV": 5.83, "resistivity_times_mean_free_path_along_best_axis_1e-16_ohm_m2": 9.65, "resistivity_times_mean_free_path_along_worst_axis_1e-16_ohm_m2": 11.1, "spin_polarisation_of_current_percent": 68}, "ground_state": {"method": "r²SCAN", "program": "dft", "energy_above_hull_meV_per_atom": 41, "magnetic_order": "ferromagnetic"}, "notes_on_the_results": {"notes": ["The plasma frequency is 5.83 eV along b, 5.67 along c and 5.54 along a, with a root mean square of 5.68.", "The resistivity times λ is 9.65 × 10⁻¹⁶ Ω m² along b, 10.7 along a and 11.1 along c, with a harmonic mean of 10.4.", "The mean plasma frequency is 5.20 eV for the majority spin and 2.28 eV for the minority spin, which add in squares. In these sums the two spins have 0.13 and 0.47 states per eV and atom, with root-mean-square velocities of 10.0 and 2.34 × 10⁵ m/s. With one relaxation time, the current's spin polarisation is 68%, in favour of the majority spin.", "The remaining notes are on the crystal's structure and ground state.", "The crystal lies 41 meV per atom above another structure of this formula, one from Alexandria in space group Pm-3n."]}, "run_times": {"this_property": ["r²SCAN single point with band energies, 6 runs (8 atoms, 768 k-points, spin-polarised): from 10 s (bands at 128 k-points) to 31 s (bands at 416 k-points) on 16 vCPUs (AMD EPYC), summing to 1.9 min.", "BoltzTraP2, band interpolation and Boltzmann transport, 3 runs (8 atoms, 13 bands): from 29 s (128 irreducible k-points) to 32 s (832 irreducible k-points) on 4 vCPUs (AMD EPYC), summing to 93 s.", "Together these used 37 vCPU-minutes."]}}